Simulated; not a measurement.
{"formula": "CrZrVO6", "space_group": "P4_2nm", "property": "electric field gradients and quadrupole couplings", "method": {"name": "r²SCAN+U (U = 1 eV on Cr and 1 eV on V)", "program": "dft", "known_error": "In our tests on 74 crystals, none a known magnet or with a U, 83 quadrupole couplings lay typically 10% from the measured ones, but small ones can be far off, and in four salts with nearly degenerate d orbitals Fe's Mössbauer splittings were mostly 1.6 to 3 times too large."}, "notes": ["The gradients are for atoms at rest. Vzz is the tensor's principal value of largest size. A coupling is the size of eQVzz/h, for the isotope's tabulated quadrupole moment Q (Stone, IAEA, INDC(NDS)-0833, 2021). A site's number counts its element's sites in the structure's order.", "The gradients are those of the magnetic state, whose order, uneven filling of the orbitals or slight distortion can give a site a gradient or an asymmetry that the structure's symmetry forbids. Where it makes a site's atoms differ, the largest is given. An NQR line leaves out the hyperfine field of that order, which would split it.", "The remaining notes are on the crystal's structure and ground state.", "In our tests on oxides, the gap in r²SCAN with a U missed measured ones by 0.5 eV on average, and was about as often too wide as too narrow.", "r²SCAN+U can choose the wrong magnetic order, or give one to a crystal that really has none."], "caution": "Some of these results are doubtful; see the notes after them.", "values": {"sites": {"Cr": {"Vzz_1e21_V_per_m2": 2.54, "asymmetry": 0.43, "isotope": "53Cr", "quadrupole_coupling_size_MHz": 9.22, "highest_NQR_line_MHz": 4.75}, "Zr": {"Vzz_1e21_V_per_m2": 5.85, "asymmetry": 0.21, "isotope": "91Zr", "quadrupole_coupling_size_MHz": 24.9, "highest_NQR_line_MHz": 7.4}, "V": {"Vzz_1e21_V_per_m2": 1.38, "asymmetry": 0.79, "Vzz_axis": "at right angles to c (towards a neighbouring O)", "isotope": "51V", "quadrupole_coupling_size_MHz": 1.73, "highest_NQR_line_MHz": 0.347}, "O1": {"Vzz_1e21_V_per_m2": -2.66, "asymmetry": 0.81, "isotope": "17O", "quadrupole_coupling_size_MHz": 1.65, "highest_NQR_line_MHz": 0.45}, "O2": {"Vzz_1e21_V_per_m2": -3.84, "asymmetry": 0.97, "isotope": "17O", "quadrupole_coupling_size_MHz": 2.38, "highest_NQR_line_MHz": 0.633}, "O3": {"Vzz_1e21_V_per_m2": 5.42, "asymmetry": 0.57, "isotope": "17O", "quadrupole_coupling_size_MHz": 3.36, "highest_NQR_line_MHz": 0.953}}}, "structure": {"cell": {"a": 4.633, "c": 9.026}, "sites": [["Cr", "2a", 0, 0, 0], ["Zr", "2a", 0, 0, 0.3293], ["V", "2a", 0, 0, 0.6629], ["O", "4c", 0.1824, 0.1824, 0.8293], ["O", "4c", 0.1965, 0.1965, 0.5198], ["O", "4c", 0.2086, 0.2086, 0.1618]], "relaxed_in": "r²SCAN+U (U = 1 eV on Cr and 1 eV on V)", "starting_structure": "a calculated one from the Alexandria database"}, "ground_state": {"method": "r²SCAN+U", "program": "dft", "energy_above_hull_meV_per_atom": 104, "magnetic_order": "ferromagnetic"}, "notes_on_the_results": {"notes": ["By Löwdin's projections, V's d orbitals hold 3.08 electrons, and dxy + dx²−y² − (dxz + dyz)/2 − dz² is −0.05, with z along the axis of Vzz. These counts move charge from anions to cations, so they compare only between sites with like neighbours, and to about 0.03 electron. A positive imbalance makes Vzz more positive, but uneven p orbitals, which aren't counted, often outweigh it.", "Where the asymmetry is near 1, Vzz's sign and axis say little."]}, "run_times": {"this_property": ["r²SCAN+U single point with electric field gradients (18 atoms, 200 k-points, spin-polarised): 74 s on 4 vCPUs (AMD EPYC).", "r²SCAN+U single point (18 atoms, 200 k-points, spin-polarised): 86 s on 4 vCPUs (AMD EPYC).", "Together these used 11 vCPU-minutes."]}}